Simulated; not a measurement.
{"formula": "TaZn2", "space_group": "P6_3/mmc", "property": "orbital make-up of the electronic states", "method": {"name": "r²SCAN, with Löwdin's projections of the states", "program": "our DFT code", "known_error": "In our tests on 61 crystals, our DFT code and VASP agreed within 0.05 eV on a centre and 1 point on a share nine times in ten, but another choice of orbitals often changes a share by 10 to 60% of itself, and typically moves a centre by 0.1 eV, or by 0.3 for an early metal's d and 0.7 for a metal's p."}, "notes": ["Our DFT code projects the states on free atoms' orbitals, made orthogonal by Löwdin's method, and our own script averages over energy, so counts and shares are approximate.", "A shell's centre is the mean energy of the middle 80% of its filled states, over all its element's atoms, and its marks are the means around their 10% and 90% points. Its count includes its share of the bonds, so a formally empty shell has one too.", "In our tests against measurement (in arXiv:1505.05245 and arXiv:2007.11150), r²SCAN put the d states of Zn and Cd 1.6 to 3.2 eV too high.", "Energies are from the Fermi level, and states are counted down to −17 eV. A shell may have gaps between its marks, so its centre is a mean and needn't be a level. Weight in a distant band can pull a mark far out, and the centre too.", "Densities of states are of both spins, and are converged to about 5%, except beside narrow peaks and in dips. Those at the Fermi level are averaged over about 0.1 eV, so beside a steep edge they take in its tail.", "The rest of the states lies in shells that aren't named, such as most elements' outer s, or in no orbital, as between the atoms. Most metals' empty p shells aren't projected on, so their neighbours' counts and shares take in part of that weight.", "These states are calculated without spin–orbit coupling, which would split Ta 5d."], "structure": {"cell": {"a": 4.994, "c": 16.161}, "sites": [["Ta", "4e", 0, 0, 0.0913], ["Ta", "4f", "1/3", "2/3", 0.1565], ["Zn", "4f", "1/3", "2/3", 0.6268], ["Zn", "6g", 0.5, 0, 0], ["Zn", "6h", 0.8392, 0.6784, 0.25]], "relaxed_in": "r²SCAN", "starting_structure": "a calculated one from the Materials Project"}, "values": {"filled_shells": {"Ta 5d": {"electrons_per_atom": 4.6, "centre_eV": -1.54, "lower_mark_eV": -5.5, "upper_mark_eV": -0.3}, "Zn 3d": {"electrons_per_atom": 9.9, "centre_eV": -7.44, "lower_mark_eV": -8.2, "upper_mark_eV": -6.8}}, "states_at_the_fermi_level_per_eV_per_atom": 0.3, "mean_states_per_eV_per_atom_in_ranges_from_the_fermi_level": {"−1.5 to 0 eV": 0.79, "−0.3 to 0 eV": 0.6, "0 to 0.3 eV": 0.26, "0 to 1.5 eV": 0.26}, "shares_at_the_fermi_level_percent": {"Ta 5d": 73, "Zn 3d": 3, "the rest": 24}, "states_at_the_fermi_level_per_eV_per_atom_of_its_element": {"Ta 5d": 0.66, "Zn 3d": 0.013}}, "ground_state": {"method": "r²SCAN", "program": "our DFT code", "energy_above_hull_meV_per_atom": 0, "magnetic_order": "none"}, "notes_on_the_results": {"notes": ["Within 1.5 eV of the Fermi level the density of states, per eV and atom and averaged over about 0.1 eV, is highest (1.28) at −0.60 eV. It stays above half of that from −1.13 to −0.18 eV. Within 1.5 eV of the Fermi level it is lowest (0.16) at +1.25 eV."]}, "run_times": {"this_property": ["Our DFT code, r²SCAN single point with density of states (24 atoms, 192 k-points, 900-point k-mesh for the density of states): 48 s on 16 vCPUs (AMD EPYC)."]}}